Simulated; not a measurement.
{"formula": "Ca3Fe4V6O24", "space_group": "P-1", "property": "altermagnetism and spin splitting", "method": {"name": "r²SCAN+U (U = 2.5 eV on Fe and 1 eV on V)", "program": "dft", "known_error": "Its classing of a given order agreed with a second analysis for all 137 antiferromagnets in our tests, so it is as sure as the calculated order and structure."}, "notes": ["The remaining notes are on the crystal's structure and ground state.", "In our tests on oxides, the gap in r²SCAN with a U missed measured ones by 0.5 eV on average, and was about as often too wide as too narrow.", "r²SCAN+U can choose the wrong magnetic order, or give one to a crystal that really has none."], "structure": {"cell": {"a": 6.768, "b": 8.535, "c": 9.957, "alpha": 106.28, "beta": 105.99, "gamma": 104.67}, "sites": [["Ca", "1a", 0, 0, 0], ["Ca", "2i", 0.2992, 0.8145, 0.2971], ["Fe", "2i", 0.0462, 0.7063, 0.5257], ["Fe", "2i", 0.3743, 0.4568, 0.1028], ["V", "2i", 0.1141, 0.5948, 0.8349], ["V", "2i", 0.2052, 0.1592, 0.7584], ["V", "2i", 0.394, 0.249, 0.3659], ["O", "2i", 0.0073, 0.2099, 0.6448], ["O", "2i", 0.0752, 0.552, 0.6445], ["O", "2i", 0.1247, 0.5196, 0.1506], ["O", "2i", 0.1647, 0.8014, 0.923], ["O", "2i", 0.1765, 0.9486, 0.6834], ["O", "2i", 0.2028, 0.217, 0.9397], ["O", "2i", 0.2433, 0.313, 0.466], ["O", "2i", 0.2384, 0.0412, 0.2419], ["O", "2i", 0.3348, 0.5398, 0.9254], ["O", "2i", 0.3621, 0.7571, 0.519], ["O", "2i", 0.4311, 0.368, 0.2579], ["O", "2i", 0.4536, 0.2839, 0.7687]], "relaxed_in": "r²SCAN+U (U = 2.5 eV on Fe and 1 eV on V)", "starting_structure": "a calculated one from the Materials Project"}, "values": {"is_altermagnet": false, "largest_spin_moment_within_a_sphere_μB": 3.98}, "ground_state": {"method": "r²SCAN+U", "program": "dft", "energy_above_hull_meV_per_atom": 14, "magnetic_order": "antiferromagnetic"}, "notes_on_the_results": {"notes": ["In the calculated order, spins are opposed in all of the Fe2–Fe2 pairs at 3.12 Å and in all of the Fe1–Fe1 pairs at 3.28 Å. An element's sites are numbered as they come in the structure. The real crystal's pattern can be another.", "It isn't an altermagnet, since an inversion takes one spin's atoms to the other's, which makes the two spins' bands the same at every k-point. None of the orders that were searched is one."]}}